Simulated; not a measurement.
{"formula": "V6AuGa", "space_group": "Pm-3", "property": "electric field gradients and quadrupole couplings", "method": {"name": "r²SCAN", "program": "dft", "known_error": "In our tests on 74 crystals, none a known magnet or with a U, 83 quadrupole couplings lay typically 10% from the measured ones, but small ones can be far off, and in four salts with nearly degenerate d orbitals Fe's Mössbauer splittings were mostly 1.6 to 3 times too large."}, "notes": ["The gradients are for atoms at rest. Vzz is the tensor's principal value of largest size. A coupling is the size of eQVzz/h, for the isotope's tabulated quadrupole moment Q (Stone, IAEA, INDC(NDS)-0833, 2021).", "Spin–orbit coupling is left out, which can move the gradients at and beside Au. In our tests it moved some heavy elements' by next to nothing, and Bi's in Bi₂Se₃ by over half.", "The gradients are those of the magnetic state, whose order, uneven filling of the orbitals or slight distortion can give a site a gradient or an asymmetry that the structure's symmetry forbids. Where it makes a site's atoms differ, the largest is given. An NQR line leaves out the hyperfine field of that order, which would split it.", "The remaining notes are on the crystal's structure and ground state.", "r²SCAN can give a metal moments that are too large, or that the real one lacks, and can choose the wrong order."], "caution": "Some of these results are doubtful; see the notes after them.", "values": {"sites": {"V": {"Vzz_1e21_V_per_m2": -1.2, "asymmetry": 0.42, "Vzz_axis": "at 85° to its shortest bond (to V)", "isotope": "51V", "quadrupole_coupling_size_MHz": 1.5, "highest_NQR_line_MHz": 0.317}, "Au": {"Vzz_1e21_V_per_m2": null}, "Ga": {"Vzz_1e21_V_per_m2": 0.89, "asymmetry": 0.0, "isotope": "69Ga", "quadrupole_coupling_size_MHz": 3.68, "highest_NQR_line_MHz": 1.84}}}, "structure": {"cell": {"a": 4.845}, "sites": [["V", "6f", 0.2522, 0, 0.5], ["Au", "1a", 0, 0, 0], ["Ga", "1b", 0.5, 0.5, 0.5]], "relaxed_in": "r²SCAN", "starting_structure": "a calculated one from the Open Quantum Materials Database"}, "ground_state": {"method": "r²SCAN", "program": "dft", "energy_above_hull_meV_per_atom": 16, "magnetic_order": "antiferromagnetic"}, "notes_on_the_results": {"notes": ["In 10²¹ V/m², Vzz comes out as +3.85 (asymmetry 0.00) at Au. That isn't given as a value, since this run lacks the harder PAW data that we use for that element.", "By Löwdin's projections, V's d orbitals hold 3.99 electrons, and dxy + dx²−y² − (dxz + dyz)/2 − dz² is +0.13, with z along the axis of Vzz. These counts move charge from anions to cations, so they compare only between sites with like neighbours, and to about 0.03 electron. A positive imbalance makes Vzz more positive, but uneven p orbitals, which aren't counted, often outweigh it.", "At Ga, a coarser mesh of k-points may change the gradient by up to a quarter, or by 0.04 × 10²¹ V/m² where it is small.", "The remaining notes are on the crystal's structure and ground state.", "In its magnetic order, a distortion strains the crystal by up to 1.1% and shifts atoms by up to 0.03 Å, which is averaged out in the structure that is given."]}, "run_times": {"this_property": ["r²SCAN single point with electric field gradients, 2 runs (8 atoms, spin-polarised): 2.0 min (2,000 k-points) and 2.8 min (3,456 k-points) on 16 vCPUs (AMD EPYC).", "r²SCAN single point (8 atoms, 864 k-points, spin-polarised): 57 s on 16 vCPUs (AMD EPYC).", "Together these used 92 vCPU-minutes."]}}